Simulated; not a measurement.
{"formula": "LaAs2", "space_group": "P2_1/c", "property": "Raman spectrum", "method": {"name": "harmonic modes at Γ, from force constants by displacements in r²SCAN+rVV10, and Born charges and Raman tensors by perturbation theory in r²SCAN, with Placzek's formula for a powder's areas at 532 nm and 300 K, off resonance", "program": "The DFT code, with our own scripts for the modes, their symmetries and their areas", "known_error": "In our tests on 40 insulators, half of 110 measured Raman lines were met within 1.4%, and nine in ten within 7%."}, "notes": ["Strongest means of largest area. Widths aren't calculated, and a narrow line may stand taller.", "Only a few kinds of bond are examined in naming a mode's motion, so it may also stretch others."], "caution": "Some of these results are doubtful; see the notes after them.", "structure": {"cell": {"a": 4.24, "b": 6.935, "c": 10.683, "beta": 106.6}, "sites": [["La", "4e", 0.0877, 0.1847, 0.361], ["As", "4e", 0.284, 0.6228, 0.4506], ["As", "4e", 0.4649, 0.15, 0.6704]], "relaxed_in": "r²SCAN+rVV10", "starting_structure": "a calculated one from the Materials Project"}, "values": {"lines_allowed_by_symmetry": 18, "strongest_line_cm-1": null, "strongest_line_percent_of_area": null, "strongest_line_efficiency_1e-9_per_cm_per_sr": null, "total_efficiency_1e-9_per_cm_per_sr": null, "lines": [{"frequency_cm-1": 71, "symmetry": "Ag", "area_percent_of_strongest": null, "kinetic_energy_and_motion": "La 59%, As 41%"}, {"frequency_cm-1": 78, "symmetry": "Bg", "area_percent_of_strongest": null, "kinetic_energy_and_motion": "La 70%, As 30%"}, {"frequency_cm-1": 85, "symmetry": "Ag", "area_percent_of_strongest": null, "kinetic_energy_and_motion": "La 55%, As 45%"}, {"frequency_cm-1": 98, "symmetry": "Ag", "area_percent_of_strongest": null, "kinetic_energy_and_motion": "La 86%"}, {"frequency_cm-1": 108, "symmetry": "Bg", "area_percent_of_strongest": null, "kinetic_energy_and_motion": "As 83%, La 17%; bends As₄ groups"}, {"frequency_cm-1": 120, "symmetry": "Bg", "area_percent_of_strongest": null, "kinetic_energy_and_motion": "La 73%, As 27%"}, {"frequency_cm-1": 127, "symmetry": "Ag", "area_percent_of_strongest": null, "kinetic_energy_and_motion": "As 67%, La 33%"}, {"frequency_cm-1": 130, "symmetry": "Bg", "area_percent_of_strongest": null, "kinetic_energy_and_motion": "La 75%, As 25%"}, {"frequency_cm-1": 142, "symmetry": "Ag", "area_percent_of_strongest": null, "kinetic_energy_and_motion": "As 89%; turns As₄ groups"}, {"frequency_cm-1": 150, "symmetry": "Bg", "area_percent_of_strongest": null, "kinetic_energy_and_motion": "As 92%; turns As₄ groups"}, {"frequency_cm-1": 155, "symmetry": "Bg", "area_percent_of_strongest": null, "kinetic_energy_and_motion": "As 68%, La 32%; turns As₄ groups"}, {"frequency_cm-1": 164, "symmetry": "Ag", "area_percent_of_strongest": null, "kinetic_energy_and_motion": "As 68%, La 32%; turns As₄ groups"}, {"frequency_cm-1": 165, "symmetry": "Bg", "area_percent_of_strongest": null, "kinetic_energy_and_motion": "As 80%, La 20%; turns As₄ groups"}, {"frequency_cm-1": 168, "symmetry": "Ag", "area_percent_of_strongest": null, "kinetic_energy_and_motion": "As 77%, La 23%; turns As₄ groups"}, {"frequency_cm-1": 220, "symmetry": "Ag", "area_percent_of_strongest": null, "kinetic_energy_and_motion": "As 99%; stretches As–As"}, {"frequency_cm-1": 221, "symmetry": "Bg", "area_percent_of_strongest": null, "kinetic_energy_and_motion": "As 98%; stretches As–As"}, {"frequency_cm-1": 229, "symmetry": "Ag", "area_percent_of_strongest": null, "kinetic_energy_and_motion": "As 100%; stretches As–As"}, {"frequency_cm-1": 231, "symmetry": "Bg", "area_percent_of_strongest": null, "kinetic_energy_and_motion": "As 98%; stretches As–As"}], "optical_modes_by_where_symmetry_allows_them": {"Raman": "9Ag + 9Bg", "infrared": "8Au + 7Bu"}, "mean_electronic_permittivity": 16.06}, "ground_state": {"method": "r²SCAN+rVV10", "program": "dft", "energy_above_hull_meV_per_atom": 0, "magnetic_order": "none"}, "notes_on_the_results": {"notes": ["In r²SCAN+rVV10 the crystal has almost no gap, so any laser would be in resonance. So the lines' areas are unsettled, and nothing that rests on them counts as a value.", "By the unsettled areas, the line of largest area, at 220 cm⁻¹ and of symmetry Ag, has an efficiency of 30648 × 10⁻⁹ per cm and steradian, and 35% of the area of all the lines. Together, they have 87758 × 10⁻⁹ per cm and steradian.", "A spectrum might not resolve the strongest and the line at 221.4 cm⁻¹. As one line, they would have an efficiency of 39247 × 10⁻⁹ per cm and steradian, but only vibrations that symmetry makes equal count as one line here.", "In the vibration at 220 cm⁻¹, with the largest move of an atom taken as 0.1 Å, the first-order changes of length include +0.01 to +0.19 Å for As–As (2.46 to 2.50 Å long, and changing most at 2.50) and −0.07 to +0.04 Å for La–As (3.06 to 3.28 Å long, and changing most at 3.18).", "For the three strongest lines by the unsettled areas, the sites with at least 15% of the kinetic energy are: As1 (95%) in the Ag line at 220 cm⁻¹; As2 (63%) and La (23%) in the Ag line at 168 cm⁻¹; As1 (95%) in the Bg line at 221 cm⁻¹. An element's sites are numbered in the structure's order.", "With a least direct gap of only 0.94 eV in r²SCAN+rVV10, the Raman strengths are rough, and in our test a gap of 1.2 eV gave ZnO the wrong strongest line. They grow fast as a gap narrows, so any error in the gap shows in them, and a laser of 2.33 eV that is near the real gap, or above it, gives other strengths, by resonance.", "A separate calculation of its harmonic spectrum, by frozen waves, found no imaginary mode at its own wavevectors.", "The remaining notes are on the crystal's structure and ground state.", "In r²SCAN+rVV10, a gap as narrow as this crystal's is often half the real one, or less."]}, "run_times": {"this_property": ["r²SCAN+rVV10 finite-difference Γ-point phonons with their ground state (12 atoms, 72 k-points): 2.3 min on 16 vCPUs (AMD EPYC).", "r²SCAN DFPT permittivity and Born charges with their ground state (12 atoms, 72 k-points, further k-points of its own for the field's response): 2.2 min on 16 vCPUs (AMD EPYC).", "r²SCAN DFPT Raman tensors and χ⁽²⁾ with their ground state (12 atoms, 72 k-points, 385-point k-mesh for the density and further k-points of its own for the field's response): 7.7 min on 16 vCPUs (AMD EPYC).", "Together these used 3.3 vCPU-hours."]}}